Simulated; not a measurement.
{"formula": "Rh2Pt9Cu", "space_group": "P4/mmm", "property": "Bader charges", "method": {"name": "r²SCAN, with Bader's analysis of the density", "program": "our DFT code", "known_error": "In our tests on over 100 crystals, our DFT code's and VASP's mean charges of an element differed by 0.01 e in the median, and by about 0.3 e at most, in perchlorates, where our DFT code's match a calculation with all the electrons."}, "notes": ["A Bader charge is not an oxidation state: in a salt it's usually smaller, and in an alloy it also counts how the atoms share the space.", "Our own script averages the atoms' charges, and gives any maximum of the density on a bond between two like atoms of a non-metal or metalloid to those atoms.", "Electrons between the atoms, as in an electride, count as an atom's unless the density has a maximum there.", "The values leave out spin–orbit coupling.", "The remaining notes are on the crystal's structure and ground state.", "The magnetic orders were compared without spin–orbit coupling, which is strong on Rh, and can change which is lowest."], "caution": "The crystal's structure or ground state is in some doubt; see the notes after the results.", "structure": {"cell": {"a": 3.891, "c": 11.7}, "sites": [["Rh", "2g", 0, 0, 0.3347], ["Pt", "1c", 0.5, 0.5, 0], ["Pt", "2e", 0, 0.5, 0.5], ["Pt", "2h", 0.5, 0.5, 0.3297], ["Pt", "4i", 0, 0.5, 0.1632], ["Cu", "1a", 0, 0, 0]], "relaxed_in": "r²SCAN", "starting_structure": "a calculated one from the Alexandria database"}, "values": {"mean_charges_e": {"Rh": 0.29, "Pt": -0.12, "Cu": 0.49}, "mean_basin_volumes_Å3": {"Rh": 13.3, "Pt": 15.6, "Cu": 9.9}}, "ground_state": {"method": "r²SCAN", "program": "our DFT code", "energy_above_hull_meV_per_atom": 12, "magnetic_order": "antiferromagnetic"}, "notes_on_the_results": {"notes": ["The remaining notes are on the crystal's structure and ground state.", "DFT often gives a metal weak moments that the real one lacks, so this one's may not be real.", "Spin–orbit coupling takes the ground state's largest spin moment from 0.61 to 0.16 μB."]}, "run_times": {"this_property": ["Our DFT code, r²SCAN single point with Bader charges (12 atoms, 486 k-points, spin-polarised): 68 s on 16 vCPUs (Intel Xeon)."]}}